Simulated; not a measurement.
{"formula": "ScCuB4", "space_group": "Pbam", "property": "optical response and colour of a metal", "method": {"name": "r²SCAN", "program": "dft", "known_error": "In our tests on 21 metals, its reflectance near 633 nm missed the measured one by 4 percentage points in the median, but by 19 to 28 in copper, TiN and AuAl₂, and in an earlier test by 38 in VN."}, "notes": ["The spectrum is that of independent particles, without local fields or spin–orbit coupling. The free electrons' damping isn't calculated, but taken as 0.1 eV. The transitions between bands are smeared by 0.1 eV, and their lifetimes, which would smooth peaks and dips, are left out.", "A reflectance is a flat surface's at normal incidence, and the colour is that of its mirror reflection in daylight. They and ε are means over polarisations. The film is free-standing and has that mean ε, and the sunlight is AM1.5G. The sphere is far smaller than the wavelength, and a value for a range is a mean over photon energy.", "The lowest plasmon is taken as the first energy at which ε₁ rises through zero with an ε₂ under 2, or under 5 if that zero is sharp. The strongest peak of energy loss can lie far higher. Over 8 eV ε₁ often grazes zero, so the plasmon can be many eV wide, and another zero could have counted. Its energy hasn't been tested against measurement."], "structure": {"cell": {"a": 5.784, "b": 11.264, "c": 3.354}, "sites": [["Sc", "4g", 0.124, 0.1513, 0], ["Cu", "4g", 0.1339, 0.4108, 0], ["B", "4h", 0.0264, 0.695, 0.5], ["B", "4h", 0.1166, 0.5507, 0.5], ["B", "4h", 0.1346, 0.969, 0.5], ["B", "4h", 0.2106, 0.8137, 0.5]], "relaxed_in": "r²SCAN", "starting_structure": "a calculated one from the Open Quantum Materials Database"}, "values": {"unscreened_plasma_energy_of_free_electrons_eV": 3.88, "least_unscreened_plasma_energy_over_polarisations_eV": 2.51, "polarisation_of_plasmon_and_onset": "along c", "lowest_plasmon_eV": 20.81, "interband_onset_eV": null, "reflectance_percent": {"450 nm": 41, "550 nm": 39, "633 nm": 44, "650 nm": 45}, "permittivity_at_633_nm": {"ε1": 1.9, "ε2": 12}, "interband_ε2": {"0.5 eV": 55, "0.75 eV": 26, "1 eV": 15, "1.25 eV": 13, "1.5 eV": 14, "2 eV": 12, "3 eV": 11, "5 eV": 8.2}, "colour_CIELAB": {"L*": 70, "a*": 3, "b*": 0, "C*": 3}, "sunlight_absorbed_by_an_opaque_piece_percent": 50, "daylight_through_a_10_nm_film_percent": 37, "width_of_hyperbolic_range_eV": 0.0, "absorption_of_a_small_sphere_in_water_um2_per_um3": {"400 to 700 nm": 16, "700 to 1350 nm": 8.1}, "mean_interband_ε2_from_800_to_2500_nm": 21}, "ground_state": {"method": "r²SCAN", "program": "dft", "energy_above_hull_meV_per_atom": 50, "magnetic_order": "none"}, "notes_on_the_results": {"notes": ["The free electrons' plasma energy is 3.88 eV (3.0 along a, 2.5 along b and 5.5 along c). The plasmon is given for light polarised along c, where the crystal conducts best. That polarisation's ε₁ first rises through zero at 2.16 eV, but with an ε₂ of 11 that is too damped to count as a plasmon. The lowest zero that is sharp, or has little loss, is the plasmon at 20.81 eV.", "For light polarised along c, the ε₂ of the transitions between bands is already over 1 at 0.3 eV, the lowest energy that is looked at, so no onset is given. A clear window, in which it stays under 1 just above the plasmon, is looked for only where the plasmon lies under 5 eV.", "At 633 nm, by axis, ε is 3.5 + 12i along a, 3.9 + 11i along b and −1.8 + 13i along c. Depending on the polarisation, it reflects 42% along a, 40% along b and 50% along c, a contrast of 10 points.", "The absorption of a small sphere of it in water has no strong, clear peak between 0.5 and 5 eV, but rises to 51 μm² per μm³ by 5 eV. The sphere's plasmon needs ε₁ near −3.5 and a small ε₂.", "From 0.87 eV to 2.16 eV, ε₁ is negative for one polarisation and positive for another, and that is the widest of several such stretches. But to count as hyperbolic it has to be larger in size than ε₂ in both, and no such range is 0.05 eV wide. Within that stretch it comes nearest at 1.42 eV, where ε is 4.0 + 12i along a, 4.9 + 18i along b and −4.2 + 12i along c."]}, "run_times": {"this_property": ["r²SCAN single point with independent-particle optics (24 atoms, 288 k-points, 144-point k-mesh for the optics, 184 bands, k·p interpolation between the k-points): 59 s on 16 vCPUs (Intel Xeon)."]}}